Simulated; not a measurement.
{"formula": "KLiYF5", "space_group": "P2_1/c", "property": "electric field gradients and quadrupole couplings", "method": {"name": "r²SCAN", "program": "dft", "known_error": "In our tests on 74 crystals, 83 quadrupole couplings of various elements lay typically 10% from the measured ones, and within 25% four times in five, though small ones can be far off."}, "notes": ["The gradients are for atoms at rest. Vzz is the tensor's principal value of largest size. A coupling is the size of eQVzz/h, for the isotope's tabulated quadrupole moment Q (Stone, IAEA, INDC(NDS)-0833, 2021). A site's number counts its element's sites in the structure's order.", "The remaining notes are on the crystal's structure and ground state.", "The gap of a halide in r²SCAN is typically 25 to 35% too narrow, by our tests."], "caution": "Some of these results are doubtful; see the notes after them.", "structure": {"cell": {"a": 6.381, "b": 23.691, "c": 6.307, "beta": 113.35}, "sites": [["K", "4e", 0.1573, 0.2009, 0.4595], ["K", "4e", 0.2567, 0.0495, 0.5444], ["Li", "4e", 0.2198, 0.5021, 0.5546], ["Li", "4e", 0.352, 0.7496, 0.9633], ["Y", "4e", 0.1065, 0.6259, 0.6827], ["Y", "4e", 0.4715, 0.626, 0.3178], ["F", "4e", 0.0177, 0.5316, 0.6903], ["F", "4e", 0.0855, 0.7137, 0.7861], ["F", "4e", 0.1223, 0.6113, 0.0486], ["F", "4e", 0.1625, 0.1226, 0.1731], ["F", "4e", 0.2565, 0.6776, 0.4678], ["F", "4e", 0.2586, 0.1327, 0.8269], ["F", "4e", 0.3236, 0.5726, 0.5375], ["F", "4e", 0.46, 0.6379, 0.9524], ["F", "4e", 0.4651, 0.0371, 0.2482], ["F", "4e", 0.4876, 0.2222, 0.2279]], "relaxed_in": "r²SCAN", "starting_structure": "a calculated one from the Materials Project"}, "values": {"sites": {"K1": {"Vzz_1e21_V_per_m2": -1.19, "asymmetry": 0.87, "isotope": "39K", "quadrupole_coupling_size_MHz": 1.73, "highest_NQR_line_MHz": 0.968}, "K2": {"Vzz_1e21_V_per_m2": -1.56, "asymmetry": 0.54, "isotope": "39K", "quadrupole_coupling_size_MHz": 2.27, "highest_NQR_line_MHz": 1.19}, "Li1": {"Vzz_1e21_V_per_m2": 0.159, "asymmetry": 0.52, "Vzz_axis": "at 78° to its shortest bond (to F)", "isotope": "7Li", "quadrupole_coupling_size_MHz": 0.154, "highest_NQR_line_MHz": 0.08}, "Li2": {"Vzz_1e21_V_per_m2": 0.095, "asymmetry": 0.39, "Vzz_axis": "at 49° to its shortest bond (to F)", "isotope": "7Li", "quadrupole_coupling_size_MHz": 0.092, "highest_NQR_line_MHz": 0.047}, "Y1": {"Vzz_1e21_V_per_m2": -3.97, "asymmetry": 0.97}, "Y2": {"Vzz_1e21_V_per_m2": 3.34, "asymmetry": 0.64}, "F1": {"Vzz_1e21_V_per_m2": 1.7, "asymmetry": 0.86}, "F2": {"Vzz_1e21_V_per_m2": 1.8, "asymmetry": 0.86}, "F3": {"Vzz_1e21_V_per_m2": 2.26, "asymmetry": 0.34}, "F4": {"Vzz_1e21_V_per_m2": 2.31, "asymmetry": 0.5}, "F5": {"Vzz_1e21_V_per_m2": 2.56, "asymmetry": 0.5}, "F6": {"Vzz_1e21_V_per_m2": 2.37, "asymmetry": 0.49}, "F7": {"Vzz_1e21_V_per_m2": 2.63, "asymmetry": 0.46}, "F8": {"Vzz_1e21_V_per_m2": 2.01, "asymmetry": 0.55}, "F9": {"Vzz_1e21_V_per_m2": -2.3, "asymmetry": 0.84}, "F10": {"Vzz_1e21_V_per_m2": 1.44, "asymmetry": 0.88}}}, "ground_state": {"method": "r²SCAN", "program": "dft", "energy_above_hull_meV_per_atom": 0, "magnetic_order": "none"}, "notes_on_the_results": {"notes": ["Where the asymmetry is near 1, Vzz's sign and axis say little."]}, "run_times": {"this_property": ["r²SCAN single point with electric field gradients (64 atoms, 48 k-points): 42 s on 16 vCPUs (Intel Xeon)."]}}